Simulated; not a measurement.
{"formula": "La4Ir2Au", "space_group": "Pnma", "property": "electric field gradients and quadrupole couplings", "method": {"name": "r²SCAN", "program": "dft", "known_error": "These runs use's own PAW data, which differ from the ground state's."}, "notes": ["The gradients are for atoms at rest. Vzz is the tensor's principal value of largest size. A coupling is the size of eQVzz/h, for the isotope's tabulated quadrupole moment Q (Stone, IAEA, INDC(NDS)-0833, 2021). A site's number counts its element's sites in the structure's order.", "Spin–orbit coupling is left out, which can move the gradients at and beside Ir and Au. In our tests it moved some heavy elements' by next to nothing, and Bi's in Bi₂Se₃ by over half."], "caution": "Some of these results are doubtful; see the notes after them.", "structure": {"cell": {"a": 12.629, "b": 4.281, "c": 15.09}, "sites": [["La", "4c", 0.0148, 0.25, 0.2124], ["La", "4c", 0.1317, 0.25, 0.9765], ["La", "4c", 0.2131, 0.25, 0.6716], ["La", "4c", 0.4198, 0.25, 0.9225], ["Ir", "4c", 0.4219, 0.25, 0.6002], ["Ir", "4c", 0.4269, 0.25, 0.1112], ["Au", "4c", 0.2555, 0.25, 0.3364]], "relaxed_in": "r²SCAN", "starting_structure": "a guess, made by putting other elements into another crystal's structure, and relaxing or resizing it with learned potentials"}, "values": {"sites": {"La1": {"Vzz_1e21_V_per_m2": -2.03, "asymmetry": 0.45, "isotope": "139La", "quadrupole_coupling_size_MHz": 10.1, "highest_NQR_line_MHz": 2.12}, "La2": {"Vzz_1e21_V_per_m2": 5.87, "asymmetry": 0.36, "isotope": "139La", "quadrupole_coupling_size_MHz": 29.2, "highest_NQR_line_MHz": 6.18}, "La3": {"Vzz_1e21_V_per_m2": 4.43, "asymmetry": 0.25, "isotope": "139La", "quadrupole_coupling_size_MHz": 22.1, "highest_NQR_line_MHz": 4.7}, "La4": {"Vzz_1e21_V_per_m2": 6.04, "asymmetry": 0.98, "isotope": "139La", "quadrupole_coupling_size_MHz": 30.1, "highest_NQR_line_MHz": 5.78}, "Ir1": {"Vzz_1e21_V_per_m2": -8.89, "asymmetry": 0.37, "isotope": "191Ir", "quadrupole_coupling_size_MHz": 175, "highest_NQR_line_MHz": 89.7}, "Ir2": {"Vzz_1e21_V_per_m2": 10.6, "asymmetry": 0.99, "isotope": "191Ir", "quadrupole_coupling_size_MHz": 209, "highest_NQR_line_MHz": 120}, "Au": {"Vzz_1e21_V_per_m2": 5.13, "asymmetry": 0.07, "Vzz_axis": "at 41° to its shortest bond (to La)", "isotope": "197Au", "quadrupole_coupling_size_MHz": 67.8, "highest_NQR_line_MHz": 33.9}}}, "ground_state": {"method": "r²SCAN", "program": "dft", "energy_above_hull_meV_per_atom": 0, "magnetic_order": "none"}, "notes_on_the_results": {"notes": ["Among the atoms of Au, Vzz lies along 2 different directions.", "By Löwdin's projections in the DFT code, Au's d orbitals hold 9.66 electrons, and dxy + dx²−y² − (dxz + dyz)/2 − dz² is 0.00, with z along the axis of Vzz. These counts move charge from anions to cations, so they compare only between sites with like neighbours, and to about 0.03 electron. A positive imbalance makes Vzz more positive, but uneven p orbitals, which aren't counted, often outweigh it.", "The gradient at Au is less sure than the known error says. Those of linear gold(I) were 11 to 38% too small, and those of square-planar gold(III) up to 1.9 mm/s off, most of all where the measured one is near zero.", "The gradient at Ir1 and Ir2 is less sure than the known error says.", "At La1, La2, La3, La4, Ir1 and Ir2, a coarser mesh of k-points may change the gradient by up to a quarter, or by 0.04 × 10²¹ V/m² where it is small.", "Where the asymmetry is near 1, Vzz's sign and axis say little."]}, "run_times": {"this_property": ["r²SCAN single point with electric field gradients (28 atoms, 144 k-points): 4.8 min on 4 vCPUs (Intel Xeon).", "r²SCAN single point with electric field gradients on a coarser k-mesh as a check (28 atoms, 84 k-points): 3.4 min on 4 vCPUs (Intel Xeon).", "r²SCAN single point (28 atoms, 108 k-points): 1.7 min on 16 vCPUs (Intel Xeon).", "Together these used 60 vCPU-minutes."]}}